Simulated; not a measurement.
{"formula": "ZnSb2O6", "space_group": "P4_2/mnm", "property": "relaxed structure and ground state", "method": {"name": "vdW-DF-cx", "program": "VASP 6.6.1", "in_general": "The crystal is relaxed with density functional theory in VASP, a plane-wave PAW code, using vdW-DF-cx, a nonlocal van der Waals functional, with spin. DFT starts from a learned potential's guess (PET-MAD or PET-OMat) where that lies near the starting structure, and from the starting structure too where the guess goes far. A few collinear magnetic orders are tried wherever a moment survives, and the relaxation keeps the starting symmetry unless such an order lowers it. All this is at 0 K, for perfectly ordered crystals, without zero-point energy, spin–orbit coupling or a Hubbard U. VASP gives the energies, forces and stresses, and our own optimiser moves the atoms and the cell, with the stress corrected for the finite cutoff."}, "structure": {"cell": {"a": 4.7, "c": 9.367}, "sites": [["Zn", "2a", 0, 0, 0], ["Sb", "4e", 0, 0, 0.3324], ["O", "4f", 0.3098, 0.3098, 0], ["O", "8j", 0.3019, 0.3019, 0.3281]], "relaxed_in": "vdW-DF-cx", "starting_structure": "a measured one from the Crystallography Open Database", "before_relaxation": {"space_group": "P4_2/mnm", "cell": {"a": 4.664, "c": 9.263}, "sites": [["Zn", "2a", 0, 0, 0], ["Sb", "4e", 0, 0, 0.3322], ["O", "4f", 0.315, 0.315, 0], ["O", "8j", 0.304, 0.304, 0.325]]}}, "values": {"volume_Å3_per_atom": 11.5, "density_g_per_cm3": 6.5, "formation_energy_eV_per_atom": -1.482, "band_gap_eV": 0.79, "least_direct_gap_eV": 0.79, "magnetic_order": "none"}, "measured": ["Measured at an unlisted temperature: a = 4.664 Å and c = 9.263 Å (Ercit et al., The Canadian Mineralogist, 2002; COD 9004697). The relaxed volume is 2.7% larger. In the measured cell, the relaxed fractional coordinates put every atom within 0.04 Å of its measured place."], "notes_on_the_results": {"notes": ["Relaxed ZnSb₂O₆: space group P4_2/mnm, 18 atoms in the primitive cell, 11.50 Å³ per atom, 6.50 g/cm³", "Neighbours: Zn has 6 O (2 at 2.06 and 4 at 2.08 Å) [ZnO₆ octahedron, angles 79 to 101°]. Sb has 6 O (2 at 2.00, 2 at 2.01 and 2 at 2.02 Å) [SbO₆ octahedron, angles 78 to 100°]. O1 has 2 Sb at 2.02 Å and 1 Zn at 2.06 Å. O2 has 2 Sb at 2.00 and 2.01 Å and 1 Zn at 2.08 Å. The shortest Zn–Sb distance is 3.11 Å and Sb–Sb 3.14 Å.", "Formation energy: −1.482 eV per atom, from hcp Zn (space group P6_3/mmc), rhombohedral Sb (space group R-3m) and O₂ molecules.", "Magnetism: no moments survive from a start with parallel spins.", "Band gap (vdW-DF-cx): 0.79 eV, direct, at Γ."]}, "run_times": {"this_calculation": ["VASP, vdW-DF-cx single point, 3 runs (18 atoms): from 81 s (128 k-points) to 1.7 min (100 k-points) on 32 vCPUs (AMD EPYC), summing to 4.5 min.", "The learned potential PET-OMat, finite-difference Hessian to precondition DFT's relaxation (18 atoms): 7 s on 4 vCPUs (Intel Xeon).", "VASP, vdW-DF-cx relaxation (18 atoms, 75 k-points, 4 steps): 2.7 min on 32 vCPUs (AMD EPYC).", "VASP, vdW-DF-cx single point with band energies (18 atoms, 100 k-points, bands at 87 k-points): 4.2 min on 32 vCPUs (Intel Xeon).", "Together these used 6.1 vCPU-hours."]}}